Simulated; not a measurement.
{"formula": "Pd6AlGe", "space_group": "P4/mmm", "property": "relaxed structure and formation energy", "method": {"name": "r²SCAN", "program": "dft", "known_error": "On alloys and other crystals with few anions or none in our tests, it missed measured formation enthalpies by 0.05 eV per atom and volumes by 1.5% on average. Its competing phases and elements may have used any of our builds. Put on one zero, their energies agreed within 0.13 meV per atom in nine of ten, but about one magnetic run in fifty ended in another state."}, "notes": ["A learned potential took the relaxation's first steps, and DFT finished it. No distortion of lower symmetry was looked for, except any that an order of spins or orbitals brings, so the crystal may be unstable against one.", "The hull is built from a list of measured and predicted phases of these elements, in the same method. Most of those were relaxed by a learned potential and then loosely by DFT, which in a few left the potential's cell as it was.", "In our tests the cohesive energies of 22 transition metals missed by 0.4 eV per atom on average, and a compound carries its elements' errors in proportion.", "The states at the Fermi level are averaged over about 0.1 eV.", "A label such as Pd1 counts that element's sites, in the structure's order.", "The formation energy is relative to fcc Pd (ferromagnetic in r²SCAN, unlike the real metal; the moments lower that metal by about 10 meV per Pd atom), fcc Al and diamond Ge.", "Our list of phases has no other structure of this formula, so none was compared."], "values": {"formation_energy_eV_per_atom": -0.476, "energy_above_hull_meV_per_atom": 69, "cohesive_energy_eV_per_atom": 4.49, "band_gap_eV": 0.0, "states_at_fermi_level_per_eV_per_atom": 0.69, "unenhanced_sommerfeld_coefficient_mJ_per_K2_per_mol_of_atoms": 1.62, "density_g_per_cm3": 10.46, "volume_Å3_per_atom": 14.64, "magnetic_order": "none", "dimensions_of_bonding": 3, "is_polar": false, "nearest_neighbours_Å": {"Pd–Al": 2.74, "Pd–Ge": 2.74, "Pd–Pd": 2.74}, "neighbours": {"Pd1": "8 Pd at 2.74 Å and 4 Al at 2.74 Å [cuboctahedron]", "Pd2": "4 Ge at 2.74 Å and 8 Pd at 2.76 Å [cuboctahedron]", "Pd3": "8 Pd (6 at 2.74 and 2 at 2.76 Å), 2 Al at 2.74 Å and 2 Ge at 2.76 Å [cuboctahedron]", "Al": "12 Pd at 2.74 Å [cuboctahedron]", "Ge": "12 Pd (4 at 2.74 and 8 at 2.76 Å) [cuboctahedron]"}, "shortest_distances_of_other_pairs_Å": {"Al–Al": 3.88, "Ge–Ge": 3.88, "Al–Ge": 3.89}, "lowest_mixture_of_other_formulas": [{"formula": "Pd3Ge", "space_group": "Pnma", "share_of_atoms": 0.5, "formation_energy_eV_per_atom": -0.439, "structure_is_by_analogy": true}, {"formula": "Pd13Al5", "space_group": "C2/m", "share_of_atoms": 0.375, "formation_energy_eV_per_atom": -0.714, "structure_is_by_analogy": true}, {"formula": "Pd5Al", "space_group": "Pnma", "share_of_atoms": 0.125, "formation_energy_eV_per_atom": -0.463, "structure_is_from": "the Materials Project"}], "energy_above_that_mixture_meV_per_atom": 69}, "structure": {"cell": {"a": 3.879, "c": 7.786}, "sites": [["Pd", "1a", 0, 0, 0], ["Pd", "1b", 0, 0, 0.5], ["Pd", "4i", 0, 0.5, 0.248], ["Al", "1c", 0.5, 0.5, 0], ["Ge", "1d", 0.5, 0.5, 0.5]], "relaxed_in": "r²SCAN", "before_relaxation": {"source": "a guess, made by putting other elements into another crystal's structure, and relaxing or resizing it with learned potentials", "space_group": "P4/mmm", "cell": {"a": 3.876, "c": 7.762}, "sites": [["Pd", "1a", 0, 0, 0], ["Pd", "1b", 0, 0, 0.5], ["Pd", "4i", 0, 0.5, 0.2495], ["Al", "1c", 0.5, 0.5, 0], ["Ge", "1d", 0.5, 0.5, 0.5]]}}, "notes_on_the_results": {"notes": ["The relaxed crystal is itself among the listed phases, one built by analogy with a form of Ni₆AlGe.", "No lower state came from starting with parallel spins."]}, "run_times": {"relaxation_and_ground_state": ["The learned potential PET-MAD, first guess at the structure, which DFT may not use (8 atoms): 10 s on 4 vCPUs (AMD EPYC).", "r²SCAN single point, 5 runs (8 atoms): from 9 s (294 k-points, light settings) to 17 s (810 k-points) on 4 vCPUs (AMD EPYC), summing to 67 s.", "r²SCAN relaxation (8 atoms, 384 k-points, 6 steps): 20 s on 4 vCPUs (AMD EPYC).", "r²SCAN relaxation (8 atoms, 810 k-points, 6 steps): 12 s on 16 vCPUs (AMD EPYC).", "r²SCAN single point with band energies (8 atoms, 384 k-points, bands at 175 k-points): 20 s on 4 vCPUs (AMD EPYC).", "Together these used 11 vCPU-minutes."]}}